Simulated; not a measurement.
{"formula": "CsK2AuO", "space_group": "P4/mmm", "property": "band gap", "method": {"name": "HSE06, without phonons or spin–orbit coupling, but for the values that name the coupling", "program": "dft", "known_error": "In our tests on 27 semiconductors to which it gave under 1 eV, HSE06 missed the measured gap by 0.2 eV on average."}, "notes": ["The change that spin–orbit coupling makes to the gap is from HSE06 made self-consistent with it."], "structure": {"cell": {"a": 5.204, "c": 5.735}, "sites": [["Cs", "1a", 0, 0, 0], ["K", "2e", 0, 0.5, 0.5], ["Au", "1c", 0.5, 0.5, 0], ["O", "1b", 0, 0, 0.5]], "relaxed_in": "r²SCAN+rVV10", "starting_structure": "a calculated one from the Alexandria database"}, "values": {"band_gap_eV": 0.92, "gap_type": "indirect", "valence_top_at": "Γ", "conduction_bottom_at": "Z", "least_direct_gap_eV": 1.13, "least_direct_gap_at": "X", "band_gap_with_spin_orbit_eV": 0.88, "least_direct_gap_with_spin_orbit_eV": 1.07}, "ground_state": {"method": "r²SCAN+rVV10", "program": "dft", "energy_above_hull_meV_per_atom": 74, "band_gap_eV": 0.08, "band_gap_with_spin_orbit_eV": 0.0, "magnetic_order": "none"}, "notes_on_the_results": {"notes": ["The remaining notes are on the crystal's structure and ground state.", "Spin–orbit coupling takes the ground state's density of states at the Fermi level from 0.00 to 0.06 per eV per atom."]}, "run_times": {"this_property": ["HSE06 single point with band energies (5 atoms, 5×5×5 k-mesh, bands at 3 k-points): 8 s on 16 vCPUs (AMD EPYC).", "HSE06+SOC single point with band energies (5 atoms, 5×5×5 k-mesh, bands at 2 k-points): 2.2 min on 16 vCPUs (Intel Xeon).", "Together these used 38 vCPU-minutes."]}}